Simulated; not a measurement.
{"formula": "Sc4SeS2", "space_group": "R-3m", "property": "electric field gradients and quadrupole couplings", "method": {"name": "r²SCAN", "program": "dft", "known_error": "In our tests on 74 crystals, 83 quadrupole couplings of various elements lay typically 10% from the measured ones, and within 25% four times in five, though small ones can be far off."}, "notes": ["The gradients are for atoms at rest. Vzz is the tensor's principal value of largest size. A coupling is the size of eQVzz/h, for the isotope's tabulated quadrupole moment Q (Stone, IAEA, INDC(NDS)-0833, 2021). A site's number counts its element's sites in the structure's order."], "caution": "Some of these results are doubtful; see the notes after them.", "structure": {"cell": {"a": 3.664, "c": 35.756}, "sites": [["Sc", "6c", 0, 0, 0.1302], ["Sc", "6c", 0, 0, 0.2841], ["Se", "3a", 0, 0, 0], ["S", "6c", 0, 0, 0.4223]], "relaxed_in": "r²SCAN", "starting_structure": "a calculated one from the Alexandria database"}, "values": {"sites": {"Sc1": {"Vzz_1e21_V_per_m2": -0.75, "asymmetry": 0.0, "Vzz_axis": "along c", "isotope": "45Sc", "quadrupole_coupling_size_MHz": 4.0, "highest_NQR_line_MHz": 0.857}, "Sc2": {"Vzz_1e21_V_per_m2": -0.2, "asymmetry": 0.0, "Vzz_axis": "along c", "isotope": "45Sc", "quadrupole_coupling_size_MHz": 1.05, "highest_NQR_line_MHz": 0.226}, "Se": {"Vzz_1e21_V_per_m2": 3.98, "asymmetry": 0.0}, "S": {"Vzz_1e21_V_per_m2": -0.11, "asymmetry": 0.0, "isotope": "33S", "quadrupole_coupling_size_MHz": 0.185, "highest_NQR_line_MHz": 0.093}}}, "ground_state": {"method": "r²SCAN", "program": "dft", "energy_above_hull_meV_per_atom": 33, "magnetic_order": "none"}, "notes_on_the_results": {"notes": ["At Se and S, a coarser mesh of k-points may change the gradient by up to a quarter, or by 0.04 × 10²¹ V/m² where it is small."]}, "run_times": {"this_property": ["r²SCAN single point with electric field gradients (7 atoms, 3,456 k-points): 12 s on 16 vCPUs (AMD EPYC).", "r²SCAN single point with electric field gradients (7 atoms, 1,568 k-points): 16 s on 4 vCPUs (AMD EPYC).", "Together these used 4.3 vCPU-minutes."]}}